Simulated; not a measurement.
{"formula": "Ba4Sr4Ca3", "space_group": "C2/m", "property": "Bader charges", "method": {"name": "r²SCAN, with Bader's analysis of the density", "program": "our DFT code", "known_error": "In our tests on over 100 crystals, our DFT code's and VASP's mean charges of an element differed by 0.01 e in the median, and by about 0.3 e at most, in perchlorates, where our DFT code's match a calculation with all the electrons."}, "notes": ["Sites are numbered by element in the order of the structure's list, and are given only where an element's atoms differ by 0.05 e or more.", "A Bader charge is not an oxidation state: in a salt it's usually smaller, and in an alloy it also counts how the atoms share the space.", "Our own script averages the atoms' charges, and gives any maximum of the density on a bond between two like atoms of a non-metal or metalloid to those atoms.", "Electrons between the atoms, as in an electride, count as an atom's unless the density has a maximum there."], "caution": "The crystal's structure or ground state is in some doubt; see the notes after the results.", "structure": {"cell": {"a": 43.063, "b": 6.908, "c": 4.218, "beta": 99.63}, "sites": [["Ba", "4i", 0.0933, 0, 0.7306], ["Ba", "4i", 0.2797, 0, 0.0683], ["Sr", "4i", 0.1847, 0, 0.3951], ["Sr", "4i", 0.4565, 0, 0.6043], ["Ca", "2a", 0, 0, 0], ["Ca", "4i", 0.3676, 0, 0.7673]], "relaxed_in": "r²SCAN", "starting_structure": "a calculated one from the Alexandria database"}, "values": {"mean_charges_e": {"Ba": 0.4, "Sr": 0.11, "Ca": -0.69}, "charges_of_unlike_sites_e": {"Ba1": 0.49, "Ba2": 0.31, "Sr1": -0.04, "Sr2": 0.26, "Ca1": -0.63, "Ca2": -0.72}, "mean_basin_volumes_Å3": {"Ba": 51.6, "Sr": 53.1, "Ca": 66.5}}, "ground_state": {"method": "r²SCAN", "program": "our DFT code", "energy_above_hull_meV_per_atom": 16, "magnetic_order": "none", "kind_of_order_is_decided_in_this_method": false}, "notes_on_the_results": {"notes": ["The remaining notes are on the crystal's structure and ground state.", "The crystal's relaxation moved far from the starting structure.", "No moments are counted, by the atomic spheres and the net moment, but the run that gives the ground state's energy is spin-polarised, which the real crystal may not be. Its spin density's absolute value adds up to 0.56 μB per atom. Other results here may be for a state without spin. A rougher run with a net moment of 1 μB held in the primitive cell lay 18.4 meV per atom lower, so a state with moments probably lies lower."]}, "run_times": {"this_property": ["Our DFT code, r²SCAN single point with Bader charges (11 atoms, 144 k-points, spin-polarised): 12 min on 16 vCPUs (AMD EPYC)."]}}